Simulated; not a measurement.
{"formula": "AlN", "space_group": "P6_3mc", "property": "the elastic constants, and the bulk, shear and Young's moduli", "method": {"name": "small strains, starting from the crystal as relaxed in AM05", "program": "VASP 6.6.1", "run_in": "AM05", "as_run": ["VASP strained the relaxed crystal, in AM05."], "in_general": "The cell is strained slightly along each independent direction, its atoms are relaxed, and the elastic constants are read from the stresses, in the ground state's own method and magnetic order. The moduli are Hill's means for a dense polycrystal at 0 K. They say how a perfect crystal gives at first, and nothing of when it yields or breaks. Our DFT code, VASP or ABINIT gives the forces and stresses, and our own scripts fit the constants to them. Outside our DFT code they also relax the atoms, and they correct VASP's stress for its cutoff."}, "notes": ["VASP strained the relaxed crystal, in AM05."], "structure": {"cell": {"a": 3.114, "c": 4.983}, "sites": [["Al", "2b", "1/3", "2/3", 0], ["N", "2b", "1/3", "2/3", 0.3821]], "relaxed_in": "AM05", "starting_structure": "a measured one from the Crystallography Open Database"}, "values": {"bulk_modulus_in_GPa": 201, "shear_modulus_in_GPa": 120, "Young's_modulus_in_GPa": 300}, "notes_on_the_results": {"notes": ["Elastic constants in GPa (atoms relaxed under strains of about 1%, x along a and y in the plane of a and b): C₁₁ = 380, C₁₂ = 135, C₁₃ = 107, C₃₃ = 352, C₄₄ = 112.", "A polycrystal, by Hill's mean: bulk modulus 201 GPa, shear modulus 120 GPa, Young's modulus 300 GPa, Poisson's ratio 0.25."]}, "run_times": {"this_calculation": ["The learned potential PET-OMat, finite-difference Hessian to precondition DFT's relaxation, 4 runs (4 atoms): 11 to 13 s each on 4 vCPUs (AMD EPYC), summing to 49 s.", "VASP, AM05 relaxation in a fixed cell for the elastic constants, 4 runs (4 atoms, 486 k-points): from 15 s (2 steps) to 27 s (3 steps) on 16 vCPUs (AMD EPYC), summing to 91 s.", "Together these used 28 vCPU-minutes."]}}